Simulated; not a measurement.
{"material": "amorphous As₂₇Ge₅Se₆₈", "nominal_atomic_percent": {"As": 27.0, "Ge": 5.0, "Se": 68.0}, "how_its_cells_were_made": "A learned potential (a NEP) cooled 6 melts of about 100 atoms (starting temperature 1200 K) at 0.7 K/ps, under 0.3 GPa, and another, PET-MAD, annealed them. VASP, in r²SCAN+rVV10 without spin, then relaxed each glass's atoms and volume at 0 K. The melts were cooled under a load, which was chosen to bring six trial glasses near their measured densities. So fast a quench leaves more disorder than a real glass has, and the composition may really crystallise or unmix.", "cell": "Number 6 of 6. One cell's values scatter about the glass's.", "atoms_in_the_cell": {"As": 28, "Ge": 5, "Se": 70}, "structure": {"method": "A learned potential's quench, last relaxed in r²SCAN+rVV10 by our DFT code.", "cubic_cell_side_angstrom": 14.583, "positions_angstrom": {"As": [[12.09, 1.4, 1.14], [13.7, 12.35, 7.4], [3.06, 3.54, 5.87], [9.99, 10.94, 10.14], [3.5, 6.33, 3.26], [6.25, 5.05, 1.37], [3.4, 8.14, 7.81], [11.24, 9.64, 3.85], [2.36, 12.34, 1.43], [6.47, 0.22, 0.42], [8.1, 9.18, 5.01], [11.7, 13.81, 10.22], [0.35, 7.53, 11.87], [8.47, 7.6, 14.13], [5.97, 9.95, 7.49], [4.31, 11.51, 4.91], [3.26, 7.54, 14.41], [11.43, 6.6, 1.93], [3.63, 13.88, 12.9], [7.12, 2.14, 11.66], [8.33, 0.91, 3.57], [13.6, 2.94, 12.9], [1.55, 0.61, 7.59], [9.4, 6.14, 6.7], [0.31, 2.97, 9.48], [8.97, 8.08, 8.29], [4.08, 1.23, 9.97], [13.47, 12.8, 0.32]], "Ge": [[3.84, 8.07, 11.13], [8.24, 3.01, 6.36], [7.09, 9.6, 12.02], [11.26, 2.59, 6.97], [11.24, 13.68, 3.75]], "Se": [[1.69, 12.98, 3.66], [0.07, 5.52, 0.16], [0.95, 8.37, 14.08], [6.0, 3.99, 12.74], [13.17, 9.21, 11.62], [9.19, 7.07, 4.51], [13.07, 0.54, 4.44], [12.08, 1.06, 13.32], [5.62, 5.24, 3.69], [10.47, 14.16, 1.52], [7.63, 7.29, 11.84], [6.17, 2.35, 9.47], [1.9, 4.72, 4.12], [6.57, 7.45, 1.01], [4.28, 2.57, 13.45], [0.08, 3.11, 0.46], [1.2, 9.49, 5.98], [3.41, 6.17, 12.47], [3.29, 10.13, 1.9], [7.28, 5.07, 7.06], [1.43, 12.9, 6.92], [11.22, 7.92, 11.5], [9.34, 13.95, 5.11], [6.39, 11.87, 6.06], [13.88, 12.81, 9.76], [12.15, 8.88, 1.7], [12.49, 11.71, 4.02], [12.85, 4.23, 9.93], [10.83, 12.33, 11.94], [13.16, 5.57, 3.33], [4.73, 1.78, 1.05], [4.84, 13.7, 10.84], [6.68, 1.66, 5.23], [4.76, 9.87, 12.4], [5.35, 10.68, 2.87], [0.84, 2.01, 11.63], [5.1, 7.21, 9.36], [2.04, 12.05, 12.63], [14.1, 0.14, 1.69], [5.29, 12.79, 14.29], [9.35, 1.99, 8.24], [12.6, 4.47, 7.6], [12.55, 0.61, 6.79], [0.16, 13.44, 12.92], [9.15, 2.94, 0.36], [10.18, 3.3, 4.97], [7.57, 11.19, 10.34], [10.31, 12.73, 8.55], [8.57, 4.47, 2.01], [9.65, 9.85, 6.79], [13.2, 7.1, 5.05], [4.97, 8.28, 5.96], [9.46, 4.51, 13.13], [1.73, 8.96, 10.48], [0.27, 11.16, 1.29], [3.81, 13.79, 4.32], [14.51, 8.87, 4.1], [11.03, 7.2, 9.25], [9.05, 10.44, 3.21], [2.18, 4.51, 9.53], [9.23, 3.28, 11.15], [1.93, 5.17, 7.27], [3.78, 10.51, 8.33], [1.42, 1.82, 5.48], [3.96, 0.63, 7.65], [12.36, 5.87, 14.39], [8.35, 10.03, 13.98], [6.88, 13.83, 2.57], [14.21, 9.95, 7.65], [3.1, 5.45, 1.05]]}}, "density": {"method": "The volume that VASP's r²SCAN+rVV10 gave after the learned potential's quench.", "known_error": "It was about 4% under the measured density in 32 chalcogenide glasses and films.", "g_per_cm3": 4.28}, "thermal_conductivity": {"method": "Calculated by the harmonic theory of Allen and Feldman, in r²SCAN+rVV10 without spin, by our plane-wave PAW DFT code. That relaxed the cell's atoms again at its volume, to 0.003 eV/Å, and found its force constants by perturbation theory, at 300 eV and Γ. They were interpolated to 4×4×4 wavevectors, with the long-ranged forces of the Born charges. A mode's diffusivity sums its couplings to the others by the heat flux, and we gave that sum's delta function a Gaussian's standard deviation of 0.37 meV, which is four spacings of the lower half of the modes. The modes have Bose–Einstein statistics, and the structure is frozen at every temperature. Anharmonicity, the long free paths of sound waves, any electrons' heat and a film's interfaces are left out.", "known_error": "It usually reads low, and it failed its check on changes. For about 35 chalcogenide glasses and films at room temperature, it gave a median of about 0.75 of the measured value, and 0.6 to 1.15 for eight in ten. Most bulk selenides read about 0.7, as did Ge₂Sb₂Te₅, the best-measured film, while one laboratory's films and two Te-rich glasses mostly read high. It followed the changes among bulk Ge–Ga–Se glasses, but among like tellurides it did worse than assuming none. Other temperatures are unchecked, and many such glasses soften or crystallise below 600 K.", "at_300_k_w_per_m_k": 0.149, "along_x_y_and_z_at_300_k_w_per_m_k": [0.145, 0.126, 0.176], "by_temperature_w_per_m_k": {"100 K": 0.133, "150 K": 0.142, "200 K": 0.146, "250 K": 0.148, "300 K": 0.149, "400 K": 0.15, "500 K": 0.151, "600 K": 0.151}}, "dielectric_response": {"method": "Perturbation theory in r²SCAN+rVV10 by our DFT code, on one shifted k-point, with the ions' part from the harmonic modes at Γ. One soft mode can dominate that part in a cell.", "known_error": "These weren't checked against measurements, and defect levels in a quenched cell's gap can inflate them. In 99 chalcogenide cells the electronic constant was a median 6% above that of a method in VASP, and the static one 9%.", "electronic_dielectric_constant": 7.32, "static_dielectric_constant": 9.43, "mean_born_charges_e": {"As": 1.69, "Ge": 2.45, "Se": -0.85}}, "run_times": ["r²SCAN+rVV10 relaxation, perturbation theory with a field and Allen–Feldman sums in our DFT code (103 atoms): 1,243 s on 16 vCPUs (AMD EPYC)."]}